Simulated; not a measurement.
{"formula": "SrS3", "space_group": "P-42_1m", "property": "band gap", "method": {"name": "HSE06, without phonons or spin–orbit coupling, but for the values that name the coupling", "program": "dft", "known_error": "In our tests on 150 semiconductors to which it gave 1 to 4 eV, HSE06 missed the measured gap by 0.3 eV on average, and was up to about 1 eV too narrow in ionic ones."}, "caution": "The crystal's structure or ground state is in some doubt; see the notes after the results.", "values": {"band_gap_eV": 2.58, "gap_type": "direct", "valence_top_at": "Γ", "conduction_bottom_at": "Γ", "least_direct_gap_eV": 2.58, "band_gap_with_spin_orbit_eV": 2.57}, "structure": {"cell": {"a": 6.752, "c": 3.96}, "sites": [["Sr", "2a", 0, 0, 0], ["S", "2c", 0, 0.5, 0.1937], ["S", "4e", 0.1847, 0.6847, 0.4736]], "relaxed_in": "r²SCAN", "starting_structure": "a calculated one from the Materials Cloud three-dimensional crystals database, as copied in the data set Massive Atomic Diversity"}, "ground_state": {"method": "r²SCAN", "program": "dft", "energy_above_hull_meV_per_atom": 40, "band_gap_eV": 1.87, "magnetic_order": "none"}, "notes_on_the_results": {"notes": ["The gap with spin–orbit coupling is HSE06's, less the 0.01 eV that the coupling takes from the gap in r²SCAN on this structure.", "The remaining notes are on the crystal's structure and ground state.", "Another structure of this formula, one from the Materials Project in space group Aea2, lies 7 meV per atom below the crystal."]}, "run_times": {"this_property": ["HSE06 single point with band energies (8 atoms, 54 k-points, bands at 3 k-points): 19 s on 16 vCPUs (AMD EPYC).", "r²SCAN+SOC single point with band energies (8 atoms, 48 k-points, with a search for the band edges): 29 s on 16 vCPUs (AMD EPYC).", "Together these used 13 vCPU-minutes.", "Of these, the runs added for a study of the band edges with spin–orbit coupling used 7.7 vCPU-minutes."]}}